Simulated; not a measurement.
{"formula": "NiPS4", "space_group": "P-1", "property": "magnetic ordering temperature, exchange couplings and magnons", "method": {"name": "r²SCAN+rVV10 fit to collinear orders' energies, with a classical Monte Carlo", "program": "The DFT code and UppASD 6.0.2", "known_error": "On insulators in our tests, it came within a quarter of the measured ordering temperature for 8 of 17, and was mostly too high."}, "notes": ["The couplings are from the energies of collinear orders, with the relaxed crystal held. 27 runs were made, in cells of up to 24 atoms. The k-meshes have 32 to 75 points.", "The magnons are from linear spin-wave theory without anisotropy.", "The Curie–Weiss temperature is much rougher than an ordering temperature, and can have the wrong sign where couplings compete.", "A coupling's neighbours are the number of such pairs that an atom of its first site has, on average.", "With the same couplings, quantum spins S would have mean-field and Curie–Weiss temperatures (S + 1)/S times as large as these classical ones.", "For Cr, Mn, Fe and Ni, r²SCAN's couplings are about 1.2 to 2.2 times too strong (judging by Alaei et al., arXiv:2504.15764). Classical spins order too low, which partly hides that in the temperature.", "An element's sites are numbered as they come in the structure.", "The remaining notes are on the crystal's structure and ground state.", "r²SCAN's large moments can open a gap in a chalcogenide or pnictide of Fe, Co or Ni that is really a metal, as FeSe is, though a real gap may also be over twice as wide.", "r²SCAN+rVV10 can choose the wrong magnetic order, or give one to a crystal that really has none."], "caution": "Some of these results are doubtful; see the notes after them.", "values": {"neel_temperature_K": 22, "mean_field_temperature_K": 35, "curie_weiss_temperature_K": -32, "model_keeps_the_order": true, "magnon_bandwidth_meV": 25, "fastest_magnon_speed_km_per_s": 14, "slowest_magnon_speed_km_per_s": 4.5, "mean_spins_with_what_they_induce_μB": {"Ni1": 1.0, "Ni2": 1.0}, "chief_couplings": [{"pair": "Ni1–Ni2", "distance_Å": 5.22, "neighbours": 2, "spins": "opposed", "J_meV": -0.36}, {"pair": "Ni1–Ni2", "distance_Å": 5.61, "neighbours": 2, "spins": "parallel", "J_meV": -0.43}, {"pair": "Ni1–Ni2", "distance_Å": 5.86, "neighbours": 2, "spins": "opposed", "J_meV": -2.1}, {"pair": "Ni1–Ni2", "distance_Å": 6.89, "neighbours": 2, "spins": "parallel", "J_meV": 0.89}, {"pair": "Ni1–Ni1", "distance_Å": 6.81, "neighbours": 2, "spins": "opposed", "J_meV": -2.97}, {"pair": "Ni1–Ni1", "distance_Å": 7.84, "neighbours": 2, "spins": "parallel", "J_meV": -0.47}, {"pair": "Ni1–Ni1", "distance_Å": 7.84, "neighbours": 2, "spins": "parallel", "J_meV": -0.24}, {"pair": "Ni2–Ni2", "distance_Å": 6.81, "neighbours": 2, "spins": "opposed", "J_meV": -0.7}]}, "structure": {"cell": {"a": 5.704, "b": 6.808, "c": 7.842, "alpha": 77.55, "beta": 84.3, "gamma": 77.12}, "sites": [["Ni", "1a", 0, 0, 0], ["Ni", "1h", 0.5, 0.5, 0.5], ["P", "2i", 0.2427, 0.7603, 0.7414], ["S", "2i", 0.0698, 0.2481, 0.1064], ["S", "2i", 0.2142, 0.782, 0.482], ["S", "2i", 0.3251, 1.0005, 0.8202], ["S", "2i", 0.4974, 0.4905, 0.7782]], "relaxed_in": "r²SCAN+rVV10", "starting_structure": "a calculated one from the Alexandria database"}, "ground_state": {"method": "r²SCAN+rVV10", "program": "dft", "energy_above_hull_meV_per_atom": 115, "magnetic_order": "antiferromagnetic"}, "notes_on_the_results": {"notes": ["They are fitted to E = −Σ J e·e over pairs of unit vectors, so a positive J favours parallel spins. There are 16 couplings, out to 9.2 Å, which take in those of longer bonds. Of the couplings, 8 are too small to tell from none, and taken as none. The fit misses the energies by 0.10 meV per spin, where those energies span 8.9 meV per spin. So large a misfit could hide weak couplings that matter, so the results are rough.", "All of one atom's couplings add up to: Ni1 +10.4, Ni2 +7.23 meV. In such a sum each counts as positive where it favours this order. In the model, parallel spins lie 8.6 meV per spin above this order, with the structure held.", "In the model this order is stable against every small turn, so no spiral, canting or other order lies lower."]}, "run_times": {"this_property": ["r²SCAN+rVV10 single point, 27 runs (spin-polarised): from 12 s (12 atoms, 75 k-points) to 39 s (24 atoms, 32 k-points) on 16 vCPUs (AMD EPYC), summing to 10 min.", "UppASD, classical Heisenberg Monte Carlo temperature scan with the model's ground state and spin waves (4 spins and 24 couplings per cell, supercells of some thousands of spins): 15 s on 16 vCPUs (Intel Xeon).", "Together these used 2.7 vCPU-hours."]}}